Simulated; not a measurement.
{"subject": "Segregation of Cl in place of Mo to the (114)[1-10] symmetric tilt boundary of MoSi2 (C11b)", "series": ["Guests in place of Mo at the (114)[1-10] symmetric tilt boundary of MoSi2 (C11b), in which the guest changes", "Cl in place of Mo at the grain boundaries of MoSi2 (C11b), in which the boundary changes"], "method": "Plane-wave PAW r²SCAN in our DFT code, at a cutoff of 450 eV, with no spin–orbit coupling, zero-point energy or entropy. The periodic cell has 144 sites and one guest for every 0.81 nm² of the boundary, 9.1 Å from its images. Its size is fixed, and its second boundary, whose atoms are held, is 12.0 Å away. The learned potential PET-MAD proposed forms at the boundary from 50 starts. r²SCAN relaxed 9 of those forms, mostly the likeliest to be lowest. The perfect crystal, in a cell of 81 sites, was searched likewise. Throughout, the perfect crystal included, the guest replaces one Mo atom. It may prefer another sort of site, which isn't compared here. A guest beside a vacancy wasn't tried, and a large one may lie lower there. Relaxations ran to 0.015 eV/Å, looser than the program's default, on 4 k-points with a Gaussian smearing of 0.25 eV. Each energy is a single point on 29 k-points, at a smearing of 0.15 eV, with a search for lower electronic states, extrapolated to no smearing. In those the program solves a few k-points and interpolates to the rest, which isn't its default, and the search's trials take a coarser mesh. The other cells' meshes are about as dense. The other methods are such single points on r²SCAN's lowest structures, scaled to their own volume of MoSi2: PBEsol (390 eV, lengths × 0.9978) and RPBE (390 eV, lengths × 1.0101). Neighbours are an element's atoms up to 1.25 times as far as its nearest. A Bader charge is left out where the program warned that the basins are ill-defined. A segregation energy is a form's energy less that of the guest's lowest form in the perfect crystal, so a negative one means that the boundary binds it. The perfect crystal's lowest form was also relaxed in r²SCAN in a cell of 432 sites. That changes its lowest energy by -0.06 eV in r²SCAN, -0.04 eV in PBEsol and -0.05 eV in RPBE, and the segregation energies count from there. Whether the guest would dissolve or precipitate isn't tested.", "known_errors": "In our tests on 6 cases in conducting compounds, twice the area moved the lowest segregation energy by 0.03 eV on average (3% of the mean size, and at most 0.05 eV), and the change in the work of separation by 0.02 eV on average (2% of the mean size, and at most 0.03 eV). Harder searches on other potentials found a form over 0.05 eV lower, in the bulk or at the boundary, in 1 of 20 random cases, and on the faces in 1 of 20. The wider cells were of NiAl, RuAl and TiN, the searches were in those, ZrN and TaN, and neither had a silicide or an antisite. In MoSi2 and WSi2 a defect's energy can converge slowly with the cell's size. So a weak binding's sign may differ at a lower coverage. ", "lab_check": "Too few measurements could be compared to pass or fail our segregation energies in conducting compounds. Against the only one, a loosely measured free energy in NiAl, r²SCAN bound the guest too strongly, by 438% of the measured size.", "clean_boundary": {"method": "r²SCAN", "crystal": "C11b", "disorientation_deg": 81.73, "energy_J_m2": 1.927, "excess_volume_A": 0.18, "work_of_separation_J_m2": 3.55, "roomiest_hole_radius_A": 2.0, "roomiest_hole_radius_in_the_bulk_A": 1.73, "repeat_in_coincidence_cells": 1, "found_by": "A search of 1,201 trials on interatomic potentials, ranked by the learned PET-MAD, varied the grains' slide, the boundary's number of atoms and its repeat, at the crystal's composition. r²SCAN relaxed the lowest candidates, and this is the lowest of those that ended soundly, or the simplest that ties with it."}, "in_the_perfect_crystal": [{"form": "in place of Mo", "r²SCAN": {"site_without_the_guest": {"neighbours": "10 Si at a mean 2.60 Å and 4 Mo at a mean 3.20 Å", "Voronoi_volume_A3": 13.3}, "guest_off_that_site_A": 0.9, "guest_to_neighbours_A": {"Si": [2.08, 2.46, 2.46, 2.46, 2.46]}, "guest_Voronoi_volume_A3": 14.3, "largest_move_of_the_host_A": 0.36, "guest_Bader_charge_e": -1.06}}], "at_the_boundary": [{"form": "in place of Mo, 0.9 Å from the plane (the roomiest site)", "such_places_per_nm2": 3.69, "r²SCAN": {"site_without_the_guest": {"neighbours": "8 Si at a mean 2.57 Å and 5 Mo at a mean 3.27 Å", "Voronoi_volume_A3": 14.4}, "guest_off_that_site_A": 1.03, "guest_to_neighbours_A": {"Si": [2.35, 2.48], "Mo": [2.38]}, "guest_Voronoi_volume_A3": 17.5, "largest_move_of_the_host_A": 1.42, "segregation_energy_eV": -2.28}}, {"form": "in place of Mo, 1.6 Å from the plane", "such_places_per_nm2": 3.69, "r²SCAN": {"site_without_the_guest": {"neighbours": "10 Si at a mean 2.64 Å and 4 Mo at a mean 3.21 Å", "Voronoi_volume_A3": 13.9}, "guest_off_that_site_A": 1.1, "guest_to_neighbours_A": {"Si": [2.26, 2.45, 2.66], "Mo": [2.45]}, "guest_Voronoi_volume_A3": 16.0, "largest_move_of_the_host_A": 0.71, "guest_Bader_charge_e": -0.87, "segregation_energy_eV": -1.6}}, {"form": "in place of Mo, 0.3 Å from the plane", "such_places_per_nm2": 3.69, "r²SCAN": {"site_without_the_guest": {"neighbours": "10 Si at a mean 2.65 Å and 4 Mo at a mean 3.29 Å", "Voronoi_volume_A3": 14.2}, "guest_off_that_site_A": 0.9, "guest_to_neighbours_A": {"Si": [2.23, 2.58, 2.61, 2.68], "Mo": [2.37]}, "guest_Voronoi_volume_A3": 15.8, "largest_move_of_the_host_A": 0.39, "guest_Bader_charge_e": -0.83, "segregation_energy_eV": -1.56}}, {"form": "in place of Mo, 1.9 Å from the plane", "such_places_per_nm2": 3.69, "r²SCAN": {"site_without_the_guest": {"neighbours": "9 Si at a mean 2.60 Å and 5 Mo at a mean 3.22 Å", "Voronoi_volume_A3": 14.0}, "guest_off_that_site_A": 0.89, "guest_to_neighbours_A": {"Si": [2.28, 2.33, 2.58], "Mo": [2.4]}, "guest_Voronoi_volume_A3": 15.6, "largest_move_of_the_host_A": 1.22, "guest_Bader_charge_e": -0.9, "segregation_energy_eV": -1.5}}, {"form": "in place of Mo, 2.5 Å from the plane (the tightest site)", "such_places_per_nm2": 3.69, "r²SCAN": {"site_without_the_guest": {"neighbours": "10 Si at a mean 2.61 Å and 4 Mo at a mean 3.20 Å", "Voronoi_volume_A3": 13.4}, "guest_off_that_site_A": 1.06, "guest_to_neighbours_A": {"Si": [2.27, 2.31, 2.73], "Mo": [2.5]}, "guest_Voronoi_volume_A3": 16.1, "largest_move_of_the_host_A": 1.26, "segregation_energy_eV": -0.66}}], "lowest_form": {"segregation_energy_eV": {"r²SCAN": -2.28, "PBEsol": -1.95, "RPBE": -2.04}, "agreement": "The methods agree on the sign. In r²SCAN, PBEsol and RPBE the boundary binds the guest. They span 0.33 eV, or 14% of the largest.", "second_code": "On the same structures and the relaxations' k-points, VASP's r²SCAN differs from our DFT code's by -0.002 eV, or 0.1% of the value."}, "cohesion": {"method": "The cell is parted at the weakest cut that was found for the clean boundary (others may be as weak) by 13 Å of vacuum, with a dipole correction, and relaxed. The change in the work of separation is the guest's energy on the faces less that in its lowest form at the boundary (Rice and Wang's measure), so a positive one strengthens it and a negative one embrittles it. This is ideal brittle parting, with no plasticity, and it matters only as far as the guest gathers there. r²SCAN relaxed 4 of the potential's forms on the faces.", "lab_check": "Too few measurements could be compared to pass or fail our changes to cohesion in conducting compounds. r²SCAN had the right sign for 0 of 2 guests that mechanical tests find to strengthen NiAl's boundaries, or for 2 of 2 with the guest left where the cut finds it. No other compound was checked.", "doubts": ["Some of these results are doubtful; see the notes after them."], "with_the_guest_in_its_lowest_form_on_or_just_under_either_face": {"form": "1.9 Å beyond the outermost plane of a face that ends in Mo and Si, with one Mo site left empty on the other face", "r²SCAN": {"site_without_the_guest": {"neighbours": "6 Si at a mean 2.51 Å and 2 Mo at a mean 3.18 Å"}, "guest_to_neighbours_A": {"Mo": [2.35], "Si": [3.17, 3.79, 3.83]}, "largest_move_of_the_host_A": 0.42, "guest_Bader_charge_e": -0.6, "change_in_work_function_eV": 0.82, "segregation_energy_eV": -8.34}, "change_in_work_of_separation_eV_per_guest": {"r²SCAN": -6.06, "PBEsol": -5.79, "RPBE": -5.9}, "at_this_coverage": {"r²SCAN": {"J_m2": -1.19, "percent_of_the_clean_work": -33.7}}, "agreement": "The methods agree on the sign. In r²SCAN, PBEsol and RPBE it lowers the work of separation of the boundary. They span 0.27 eV, or 4% of the largest."}, "with_the_guest_left_where_that_cut_finds_it": "the same form", "notes_on_the_results": {"doubts": ["In r²SCAN, on the faces, the cell without the guest is magnetic, which may be an artefact.", "So its faces are metastable, and the value of a guest that disturbs them is unsure by up to about 0.4 eV."]}}, "structure": {"about": "The lowest form at the boundary, relaxed in r²SCAN, in Å, from the guest outwards. The boundary is normal to z.", "cell": [[6.792, -5.982, 0.0], [6.792, 5.982, 0.0], [0.0, 0.0, 24.034]], "atoms": "Cl 0.00 0.00 0.00; Si 1.97 -0.25 -1.25; Mo 1.67 0.85 1.47; Si -0.48 0.80 -2.30; Si -2.71 -0.22 -1.18; Si 1.31 -1.63 2.15; Si -1.16 2.77 0.51; Si -1.27 -2.58 1.11; Si -0.79 1.60 2.58; Si 1.88 2.48 -0.78; Si -0.44 -1.79 -2.66; Mo -0.83 -0.85 3.05; Mo -3.04 1.00 1.42; Si -0.39 -3.45 -0.81; Si 1.09 3.26 1.25; Mo 1.84 -2.72 -1.80; Si -2.83 2.28 -0.93; Mo -0.45 3.31 -1.78; Mo 1.84 1.54 -3.15; Si -3.18 -1.51 1.85; Si 2.99 -2.64 1.06; Mo -2.70 -2.71 -1.74; Si 3.95 1.48 0.16; Si 1.45 0.01 3.99; Si 1.83 -1.00 -3.72; Mo 4.18 -0.97 -0.22; Mo -2.71 1.56 -3.25; Si 1.50 2.55 3.51; Si -2.70 -0.99 -3.71; Mo -0.43 -0.13 -4.69; Si 1.59 -4.50 0.14; Si 4.15 0.72 -2.24; Mo 3.68 -0.79 3.00; Si -0.42 2.44 -4.19; Si 3.80 1.73 2.54; Si -0.78 -3.40 3.49; Mo -4.90 -0.94 -0.26; Si -3.09 0.02 3.92; Si -0.93 4.50 2.04; Si -0.83 0.86 4.99; Si 1.47 -4.33 2.56; Si 4.11 -1.83 -2.71; Si 1.82 4.15 -2.68; Si -3.06 2.62 3.46; Mo -0.70 -5.07 1.44; Mo 1.45 -2.56 4.48; Mo -0.43 -4.42 -3.18; Si -4.96 0.68 -2.25; Mo -0.82 3.43 4.43; Si -0.82 -1.69 5.43; Si 1.83 -3.56 -4.18; Si -0.43 -2.69 -5.16; Mo -3.08 -2.54 4.41; Si 1.84 0.72 -5.64; Si -2.69 -3.55 -4.15; Mo -5.38 -0.86 2.98; Mo 4.11 -0.13 -4.68; Si -0.42 5.02 -3.68; Si 3.71 0.87 4.97; Si -2.70 0.70 -5.68; Mo 1.44 1.73 5.93; Si 1.84 3.28 -5.17; Si 6.41 -0.17 -1.09; Si 1.44 -0.84 6.44; Mo 1.84 -1.84 -6.17; Si -2.70 3.29 -5.19; Si 3.72 -1.70 5.42; Mo -4.96 -0.14 -4.69; Si -0.43 1.58 -6.66; Mo -3.09 1.73 5.92; Mo -2.69 -1.85 -6.15; Si 1.45 4.28 5.41; Si -0.43 -0.97 -7.09; Si -3.09 -0.83 6.42; Si 5.98 0.03 3.98; Mo -0.82 -4.26 5.92; Si -5.34 0.86 4.97; Si -0.83 2.57 6.90; Mo -0.42 4.14 -6.15; Mo -0.83 0.00 7.39; Si -0.43 -5.27 -5.64; Si 1.44 -3.42 6.92; Si 4.10 1.58 -6.65; Mo 1.84 2.44 -7.62; Si 3.71 2.57 6.89; Si 4.11 -0.97 -7.09; Mo 3.70 0.01 7.39; Si -0.82 5.14 6.43; Si 1.85 -0.12 -8.13; Si -0.83 -2.57 7.92; Mo -0.43 -3.54 -7.62; Mo -2.69 2.43 -7.63; Si -4.96 1.58 -6.66; Si 1.44 0.85 8.39; Si -2.68 -0.12 -8.14; Si -4.95 -0.97 -7.09; Si 1.44 3.42 7.92; Si -3.09 0.85 8.38; Si 3.70 -2.57 7.92; Mo -0.38 0.72 -9.08; Mo -5.36 0.00 7.38; Mo 1.44 -1.70 8.88; Si 1.80 -2.70 -8.59; Si -0.46 3.28 -8.58; Si -2.72 -2.70 -8.58; Mo -3.09 -1.70 8.87; Si -0.83 1.69 9.38; Si -0.44 -1.79 -9.47; Si -0.83 -5.14 8.39; Mo -0.83 4.29 8.87; Si -0.84 -0.84 9.82; Mo 4.15 0.72 -9.07; Si 3.70 1.69 9.38; Si 6.38 -0.12 -8.13; Mo -4.91 0.71 -9.07; Si 1.43 -4.29 9.38; Si 2.03 1.46 -10.14; Si 4.09 -1.79 -9.47; Si 1.83 4.19 -9.47; Si 3.69 -0.84 9.82; Si -2.50 1.46 -10.14; Mo 1.44 2.58 10.32; Mo 1.69 -1.01 -10.63; Mo -0.82 -3.41 10.32; Si 1.43 0.06 10.92; Mo -2.83 -1.01 -10.63; Mo -3.09 2.57 10.32; Si -0.24 -4.52 -10.14; Si 0.18 2.57 -10.88; Si -5.36 -0.84 9.82; Si -3.10 0.06 10.92; Si -2.09 -3.41 -10.88; Si 1.40 -2.60 11.22; Si 2.44 -3.41 -10.88; Mo -0.57 4.97 -10.63; Si -0.87 3.38 11.22; Mo -0.86 0.80 11.80; Si -3.13 -2.60 11.22; Si -0.62 -1.62 -11.85; Mo 3.67 0.80 11.80; Si 5.96 0.06 10.92; Si 3.90 -1.62 -11.85; Si 1.64 4.36 -11.85; Mo -5.39 0.80 11.80"}, "run_times": ["relaxations with the learned potential PET-MAD, which propose the guest's sites, 3 runs (81 to 144 atoms): 60 to 293 s each on 16 vCPUs (AMD EPYC, Intel Xeon).", "r²SCAN relaxation in our DFT code, 26 runs (81 to 144 atoms): 65 to 2,652 s each on 8 vCPUs (AMD EPYC, Intel Xeon).", "r²SCAN single point, with a search for lower electronic states, in our DFT code, 4 runs (81 atoms): 213 to 345 s each on 8 vCPUs (AMD EPYC).", "PBEsol stresses of the perfect crystal, for its lattice, in our DFT code (3 atoms): 20 s on 16 vCPUs (AMD EPYC).", "PBEsol single point, with a search for lower electronic states, in our DFT code, 4 runs (81 atoms): 126 to 183 s each on 8 vCPUs (AMD EPYC).", "RPBE stresses of the perfect crystal, for its lattice, in our DFT code (3 atoms): 19 s on 16 vCPUs (AMD EPYC).", "RPBE single point, with a search for lower electronic states, in our DFT code, 4 runs (81 atoms): 137 to 194 s each on 8 vCPUs (AMD EPYC).", "r²SCAN single point, with a search for lower electronic states, in our DFT code, 4 runs (144 to 432 atoms): 26 to 89 s each on one H100.", "r²SCAN single point, with a search for lower electronic states, in our DFT code, 7 runs (144 atoms): 24 to 76 s each on one H200.", "PBEsol single point, with a search for lower electronic states, in our DFT code, 4 runs (144 atoms): 16 to 37 s each on one H200.", "RPBE single point, with a search for lower electronic states, in our DFT code, 4 runs (144 atoms): 16 to 52 s each on one H200.", "r²SCAN relaxation in our DFT code, in which at least one calculation stopped for want of memory, 4 runs: 1,255 to 2,272 s each on 8 vCPUs (AMD EPYC).", "r²SCAN relaxation in our DFT code, 4 runs (144 atoms): 19 to 43 s each on one H200.", "rev-vdW-DF2 stresses of the perfect crystal, for its lattice, in our DFT code (3 atoms): 36 s on 16 vCPUs (Intel Xeon).", "rev-vdW-DF2 single point, with a search for lower electronic states, in our DFT code, 2 runs (81 atoms): 119 to 146 s each on 8 vCPUs (AMD EPYC).", "r²SCAN relaxation in our DFT code (432 atoms): 18 s on one H100.", "PBEsol single point, with a search for lower electronic states, in our DFT code, 2 runs (432 atoms): 23 to 34 s each on one H100.", "RPBE single point, with a search for lower electronic states, in our DFT code, 2 runs (432 atoms): 29 to 35 s each on one H100.", "rev-vdW-DF2 single point, with a search for lower electronic states, in our DFT code, 2 runs (432 atoms): 34 to 37 s each on one H100."]}